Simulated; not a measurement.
{"formula": "Ni8Pt", "space_group": "I4/mmm", "property": "optical response and colour of a metal", "method": {"name": "r²SCAN", "program": "dft", "known_error": "In our tests on 21 metals, its reflectance near 633 nm missed the measured one by 4 percentage points in the median, but by 19 to 28 in copper, TiN and AuAl₂, and in an earlier test by 38 in VN."}, "notes": ["The spectrum is that of independent particles, without local fields or spin–orbit coupling. The free electrons' damping isn't calculated, but taken as 0.1 eV. The transitions between bands are smeared by 0.1 eV, and their lifetimes, which would smooth peaks and dips, are left out.", "A reflectance is a flat surface's at normal incidence, and the colour is that of its mirror reflection in daylight. They and ε are means over polarisations. The film is free-standing and has that mean ε, and the sunlight is AM1.5G. The sphere is far smaller than the wavelength, and a value for a range is a mean over photon energy.", "These are the figures of the magnetic order that is given, and can change much with that order. The plasma energy and colour can be far off if the moments are false.", "The lowest plasmon is taken as the first energy at which ε₁ rises through zero with an ε₂ under 2, or under 5 if that zero is sharp.", "The remaining notes are on the crystal's structure and ground state.", "r²SCAN can give a metal moments that are too large, or that the real one lacks, and can choose the wrong order."], "structure": {"cell": {"a": 7.515, "c": 3.545}, "sites": [["Ni", "8h", 0.3285, 0.3285, 0], ["Ni", "8i", 0.3382, 0, 0], ["Pt", "2a", 0, 0, 0]], "relaxed_in": "r²SCAN", "starting_structure": "a calculated one from the Alexandria database"}, "values": {"unscreened_plasma_energy_of_free_electrons_eV": 6.77, "least_unscreened_plasma_energy_over_polarisations_eV": 6.67, "polarisation_of_plasmon_and_onset": "none, as they are those of the mean ε", "lowest_plasmon_eV": null, "interband_onset_eV": null, "reflectance_percent": {"450 nm": 69, "550 nm": 70, "633 nm": 71, "650 nm": 71}, "permittivity_at_633_nm": {"ε1": -16, "ε2": 24}, "interband_ε2": {"0.5 eV": 48, "0.75 eV": 30, "1 eV": 30, "1.25 eV": 36, "1.5 eV": 32, "2 eV": 22, "3 eV": 10, "5 eV": 4.8}, "plasmonic_quality_−ε1/ε2_at_633_nm": 0.69, "colour_CIELAB": {"L*": 87, "a*": 0, "b*": 1, "C*": 1}, "sunlight_absorbed_by_an_opaque_piece_percent": 26, "daylight_through_a_10_nm_film_percent": 19, "width_of_hyperbolic_range_eV": 0.0, "absorption_of_a_small_sphere_in_water_um2_per_um3": {"400 to 700 nm": 13, "700 to 1350 nm": 3.3}, "mean_interband_ε2_from_800_to_2500_nm": 34}, "ground_state": {"method": "r²SCAN", "program": "dft", "energy_above_hull_meV_per_atom": 8, "magnetic_order": "ferromagnetic"}, "notes_on_the_results": {"notes": ["The free electrons' plasma energy is 6.77 eV (6.8 across c and 6.7 along c). The mean ε₁ first rises through zero at 9.96 eV, but with an ε₂ of 2.4 that is too damped to count as a plasmon. With such a loss a zero counts only if its width is under a fifth of its energy, and this one's width is more than that energy. The mean ε has no plasmon up to 24 eV.", "Up to 8 eV, the mean ε₂ of the transitions between bands has local peaks of 37 at 1.3 eV and 5.7 at 6.3 eV. It is already over 1 at 0.3 eV, the lowest energy that is looked at, so no onset is given.", "The absorption of a small sphere of it in water has no strong, clear peak between 0.5 and 5 eV, but rises to 96 μm² per μm³ by 5 eV. The sphere's plasmon needs ε₁ near −3.5 and a small ε₂."]}, "run_times": {"this_property": ["r²SCAN single point with independent-particle optics (9 atoms, 1,029 k-points, 79 empty bands, spin-polarised): 30 min on 4 vCPUs (AMD EPYC)."]}}